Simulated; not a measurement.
{"formula": "MgSc2Se4", "space_group": "Fd-3m", "property": "point defect", "of": {"defect": "Al on Mg's site"}, "method": {"name": "HSE06 supercell at one k-point, with the atoms held where r²SCAN left them after a search in PBEsol, and corrected for its size", "program": "VASP 6.6.1, with our DFT code for the band gap and the permittivities, and pydefect 0.10.1 for the correction"}, "notes": ["Charges from +1 to −1 were calculated, in a supercell of 56 atoms whose images lie 11.2 Å apart. There, at one mean-value k-point, away from Γ, VASP relaxed nine defect structures with PBEsol, and then, with r²SCAN, the best at each charge that the defect held. A relaxation stops, often at its first step in the second functional, once it is predicted to gain under 4 meV more in the first or 8 meV in the second, and that gain is counted. One that runs out of steps may have up to 50 meV left. The size correction (after Kumagai and Oba) uses a static permittivity of 14.6.", "Only the nearest neighbours are listed, so longer bonds may be left out.", "A shallow level's depth isn't the hybrid's own, since the model takes its mass and permittivity from the study in r²SCAN.", "The remaining notes are on the crystal's structure and ground state.", "The gap in r²SCAN is typically 20 to 30% too narrow, by our tests."], "caution": "Some of these results are doubtful; see the notes after them.", "structure": {"origin_choice": 2, "cell": {"a": 11.176}, "sites": [["Mg", "8a", 0.125, 0.125, 0.125], ["Sc", "16d", 0.5, 0.5, 0.5], ["Se", "32e", 0.2575, 0.2575, 0.2575]], "relaxed_in": "r²SCAN", "starting_structure": "a calculated one from the Materials Project"}, "values": {"host_band_gap_eV": 2.03, "stable_charges": [1, 0], "transition_levels": [{"charges": "+1/0", "above_valence_band_eV": 2.0, "below_conduction_band_eV": 0.03, "kind": "shallow donor"}]}, "ground_state": {"method": "r²SCAN", "program": "our DFT code", "energy_above_hull_meV_per_atom": 0, "magnetic_order": "none"}, "notes_on_the_results": {"notes": ["VASP then ran HSE06 on three of the defect's structures and on the perfect cell, with the atoms held. Those are the states that were stable in r²SCAN or might become so, and the hybrid hasn't tested any other charge. The valence-band top is the perfect cell's highest level, moved by r²SCAN's step from its k-point to the true top, and the gap of 2.0 eV is HSE06's by our DFT code.", "As the Fermi level rises through the gap, the defect's charge goes from +1 to 0. (+1/0) is shallow: no deeper state of its electron was found, and a hydrogen-like model with a calculated band mass of 0.52 free-electron masses binds it by roughly 0.033 eV. No negative state was found to be stable in the gap (though the crossing (+1/−1) lies only 0.15 eV inside the conduction band).", "Counting from the valence-band top, the study from r²SCAN's energies, in the same gap, has (+1/0) shallow, about 0.033 eV from the conduction-band bottom by a hydrogen-like model.", "At a charge of +1, it has 4 Se at 2.43 Å, where Mg had 4 Se at 2.57 Å.", "At a charge of −1 the extra electrons spread widely from each of the search's usual starting structures that settled in PBEsol, whose conduction band lies too low. So three distorted starting structures were relaxed again at a k-point where that band lies 0.48 eV higher. None gave a settled structure with those electrons localised in the gap. A DX centre isn't ruled out.", "The remaining notes are on the crystal's structure and ground state.", "Learned potentials relaxed some other structures of this formula and put them higher, and DFT didn't calculate them, so one may still be lower."], "on_the_method": {"known_error": "Twenty donors' levels were 0.13 eV from measured ones on average, but the eight deeper than 0.1 eV were 0.3 off and the worst 1.2."}}, "run_times": {"this_property": ["Our DFT code, r²SCAN single point (14 atoms, 3×3×3 k-mesh): 5 s on 4 vCPUs (AMD EPYC 9R45).", "Our DFT code, HSE06 single point (14 atoms, 3×3×3 k-mesh): 29 s on 16 vCPUs (AMD EPYC).", "Our DFT code, r²SCAN single point with band energies (14 atoms, 4×4×4 k-mesh, bands at 4 k-points): 10 s on 4 vCPUs (AMD EPYC).", "Our DFT code, r²SCAN DFPT Γ-point phonons, permittivity and Born charges with their ground state (14 atoms, 4×4×4 k-mesh, further k-points of its own for the field's response): 1.8 min on 4 vCPUs (AMD EPYC 9R45).", "pydefect, finite-size charge corrections, 11 runs: 1 to 3 s each on 4 vCPUs (AMD EPYC), summing to 29 s.", "Its runs, timed or not, include those on the perfect crystal, and the semilocal search for the defect's structures."]}}